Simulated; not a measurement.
{"property": "binding of a point defect to a dislocation", "host": "AlN", "host_structure": "wurtzite", "dislocation": "threading screw (c-type) dislocation", "burgers_vector": "[0001], 4.98 Å long", "line": "[0001]", "form": "a bonding from a further search", "defect": "interstitial H", "series": ["Interstitials at the threading screw (c-type) dislocation in AlN, by defect", "Interstitial H at the dislocations of AlN, by dislocation"], "definition": "The defect's energy in the perfect crystal less that at its best place found at the core, each over the same cell without it, so that a positive value means attraction. The defect is defined by the atoms added and removed, and may take any shape. The main value has the Fermi level at the middle of each method's own gap, and on each side the charge that HSE06 makes stable there, among those found. The cores' own bands keep their filling.", "cell": "A periodic cell of 672 atoms, 10.0 Å long along the line, has two straight dislocations of opposite sign. Each lies 19 Å from the nearest other, and the cell was strained to cancel its mean stress, except along the line. One dislocation takes the defect.", "method": "Plane-wave PAW DFT in our DFT code, at 0 K, with no vibrations or spin–orbit coupling. Every run has a cutoff of 330 eV (the middle of its fade, and below the program's default for many elements) and Gaussian smearing of 0.01 eV. r²SCAN relaxed the structures, at its own lattice. The values in HSE06 and a dielectric-dependent r²SCAN hybrid (23.6% exact exchange, which is 1/ε∞ in r²SCAN) are single points on those. Each supercell's energy follows our DFT code's search for lower electronic states, magnetic ones included. The reference is a perfect supercell of 672 atoms with the same length along the line. Forces are under 0.02 eV/Å, at the k-point (¼, ¼, ¼). Charged cells have Kumagai and Oba's correction, with r²SCAN's static permittivity (a mean of 8.2), and the two cells are aligned by the potential at the atoms farthest from the cores. A charge counts only where our own test finds its carriers bound to the defect, and not spread through the cell or along a core. A carrier that only a hybrid's own relaxation would trap is missed.", "search": "At the core the learned potential PET-MAD made 96 relaxations, from unlike hollows and other places and from random leaps. At each charge of the main search another learned potential relaxed 76 starts. DFT relaxed 25 structures: the lowest of those, and at other charges its own lowest. The perfect crystal was searched likewise, with 11 in DFT.", "known_errors": "This kind of calculation missed its small check against measurements. In Si, r²SCAN binds neutral O 44% and neutral B 90% more strongly than measured, and neutral Au 53% more weakly, though measurements average over sites. A weaker check of sites, mostly against images of nitride alloys, passed with 9 of 10: in eight cases in GaN, AlN and diamond (four from one experiment) r²SCAN puts the solute on the observed side of the core, as its size alone would, and in GaN it picks the dislocation that gathers more Al, but not the one that gathers more Mg. Binding energies in other hosts, and the charge levels, are unchecked. In 15 repeats, a cell with 1.8 times the atoms changed r²SCAN's binding by 0.025 eV (3%) on average, and by up to 0.08 eV (20%) for a charged dopant in GaAs. In 5, a longer line changed it by 0.016 eV (1%) on average. In 29 random cases, two searches from different seeds, one twice as wide and neither with exchanges of atoms, gave main values within 0.05 eV in 25. For a vacancy and an interstitial in SiC they differed by 0.6 and 0.7 eV (19 and 66%). In 6 cases the energy at some charge differed by over 0.1 eV, so the other charges and the levels are less sure. On 67 bindings in 14 semiconductors, r²SCAN in VASP differed by 0.024 eV (2%) on average, and at most by 0.18 eV (43%), for Cu in InP. That leaves out five in which VASP ended in another spin state, and those in which it gave no value. In 58 tests of r²SCAN, PBEsol and RPBE on small cells, these settings gave forces within 0.5% of those at 600 eV with the default cores.", "charge": {"at_the_core": 1, "in_the_perfect_crystal": 1}, "binding_energy_eV": {"r²SCAN": 2.38, "HSE06": 2.36, "dielectric-dependent r²SCAN hybrid": 2.4}, "agreement": "All find attraction. They span 0.04 eV, or 2% of their mean size.", "by_charge": {"+3": {"r²SCAN at the core": "not calculated", "r²SCAN in the perfect crystal": "leaves holes in a band"}, "+1": {"r²SCAN at the core": "1 N at 1.02 Å, 0.0 μB", "r²SCAN in the perfect crystal": "1 N at 1.01 Å, 0.0 μB", "binding_eV": {"r²SCAN": 2.38, "HSE06": 2.36}}, "0": {"r²SCAN at the core": "1 N at 1.03 Å, 1.0 μB", "r²SCAN in the perfect crystal": "3 Al + 6 N at 1.94–2.30 Å, 1.0 μB", "binding_eV": {"r²SCAN": 3.15}}, "−1": {"r²SCAN at the core": "1 N at 1.03 Å, 0.0 μB", "r²SCAN in the perfect crystal": "3 Al at 1.74–1.75 Å, 0.0 μB", "binding_eV": {"r²SCAN": 2.71, "HSE06": 2.87}}, "−2": {"r²SCAN at the core": "1 N at 1.03 Å, 1.0 μB, but not stable while the clean core is neutral, so the core itself may hold these carriers", "r²SCAN in the perfect crystal": "not calculated"}, "−3": {"r²SCAN at the core": "1 N at 1.03 Å, 0.0 μB, but not stable while the clean core is neutral, so the core itself may hold these carriers", "r²SCAN in the perfect crystal": "not calculated"}}, "charge_levels": {"about": "Transitions between the charges that count, in eV above the perfect crystal's valence edge, so with no shallow, hydrogen-like ones. HSE06 has only the charges that r²SCAN makes stable, or nearly so, in or near its gap, at the core or in the crystal. The core's are given only within the window in which the clean core stays neutral, as judged by the clean array's bands and by opening or forming a bond to trap two carriers, with like trials of one. Here it's narrowed by a deeper trap, which separate runs found by relaxing a guest's charged form without the guest.", "r²SCAN": {"crystal's_gap": 4.91, "in_the_perfect_crystal": {"+1/−1": 2.61}, "window": [1.14, 3.24], "at_the_core": {"+1/−1": 2.45}, "binding_eV_with_the_Fermi_level_at_the_window's_ends": [2.38, 2.71]}, "HSE06": {"crystal's_gap": 5.59, "in_the_perfect_crystal": {"+1/−1": 3.23}, "window": [1.78, 3.77], "at_the_core": {"+1/−1": 2.98}, "binding_eV_with_the_Fermi_level_at_the_window's_ends": [2.36, 2.87]}}, "by_place": {"about": "r²SCAN's binding at each unlike place that it relaxed, with the charge +1 there and in the perfect crystal.", "columns": ["x from the core's middle (Å)", "y", "the clean site's volume (% over the crystal's)", "nearest atoms", "binding (eV)"], "rows": [[0.9, 1.3, 9.7, "1 N at 1.02 Å", 2.38], [0.4, -0.8, 5.1, "1 N at 1.01 Å", 2.15], [-2.5, 1.3, 4.6, "1 N at 1.03 Å", 2.13], [0.2, -0.3, 2.2, "1 N at 1.03 Å", 1.87], [-2.5, 1.4, 4.6, "1 N at 1.03 Å", 1.69]]}, "structures_in_r²SCAN": {"about": "Of the main states. Atoms are given in Å from the guest, with z along the line, and at the core y normal to {1-100}. The crystal's nearest neighbours are 1.89 Å apart. An interstitial's clean site is the six nearest atoms of the clean cell. A Löwdin charge depends on its basis, and suits only a comparison of the two places.", "clean_core": {"period_ang": 9.96, "in_9.96_ang_of_line": {"rings_of_3_4_5_or_7_atoms": {"4": 4}, "atoms_without_their_four_usual_neighbours": {"Al bonded to 3 N": 4, "N bonded to 3 Al": 4}}, "shortest_and_longest_bonds_ang": {"Al–N": [1.75, 2.12]}, "least_and_greatest_bond_angle_deg": [82, 162]}, "at_the_core": {"ang_from_the_core's_middle": 1.6, "clean_site's_Voronoi_volume_percent_over_the_crystal's": 9.7, "electron's_potential_energy_at_the_clean_site_over_the_far_atoms'_eV": -0.21, "nearest_atoms": "1 N at 1.02 Å", "host_atoms_that_moved_over_0.3_bonds": 0, "Lowdin_charge_e": 0.28, "moment_added_to_the_cell_muB": 0.0, "charge_correction_eV": 0.05, "atoms": ["H 0.00 0.00 0.00", "N 0.76 0.59 -0.34", "N -2.08 0.42 0.86", "Al 2.26 -0.46 -0.01", "Al 0.83 0.55 -2.23", "Al 0.70 2.27 0.67", "Al -2.27 0.44 -1.03", "Al -1.53 -0.70 2.14", "N -0.75 -0.28 -2.63", "N 2.07 -0.37 1.91", "N -0.75 -2.66 -1.29", "Al -0.97 -2.85 0.56", "Al 0.64 0.59 3.14", "N -0.90 3.19 0.42", "N 2.32 -2.19 -1.08"]}, "in_the_perfect_crystal": {"nearest_atoms": "1 N at 1.01 Å", "host_atoms_that_moved_over_0.3_bonds": 1, "Lowdin_charge_e": 0.25, "moment_added_to_the_cell_muB": 0.0, "charge_correction_eV": 0.06, "atoms": ["H 0.00 0.00 0.00", "N 0.00 0.01 1.01", "Al 0.00 0.01 -1.98", "Al 0.00 -1.85 1.42", "Al -1.60 0.93 1.42", "Al 1.61 0.93 1.42", "N 0.00 -1.82 -1.80", "N -1.58 0.92 -1.80", "N 1.59 0.92 -1.80", "N -1.54 -2.68 0.76", "N -3.09 0.01 0.76", "N 1.55 -2.68 0.76", "N -1.55 2.68 0.76", "N 3.10 0.01 0.76", "N 1.56 2.68 0.76", "Al -1.55 -2.69 -1.15", "Al -3.11 0.00 -1.15", "Al 1.56 -2.69 -1.15", "Al -1.55 2.70 -1.15", "Al 3.11 0.01 -1.15", "Al 1.56 2.70 -1.15"]}}, "run_times": ["r²SCAN relaxation of the host alone in the dipole's cell, with a search for lower electronic states, in our DFT code (672 atoms): 553 s on 16 vCPUs (AMD EPYC).", "a search of a defect's sites and shapes, with the learned potential PET-MAD, 2 runs (672 atoms): 570 to 667 s each on 16 vCPUs (AMD EPYC, Intel Xeon).", "r²SCAN relaxation of the defect in the dipole's cell, with a search for lower electronic states, in our DFT code, 25 runs (673 atoms): 23 to 242 s each on one H100.", "relaxations with a learned potential, and not DFT, 11 runs (673 atoms): 10 to 48 s each on one shared H100.", "r²SCAN relaxation of the host after the guest has left, in the dipole's cell, with a search for lower electronic states, in our DFT code, 10 runs (672 atoms): 24 to 37 s each on one H100.", "HSE06 single point of the defect in the dipole's cell, with a search for lower electronic states, in our DFT code, 4 runs (673 atoms): 39 to 45 s each on one H100.", "HSE06 single point of the host alone in the dipole's cell, with a search for lower electronic states, in our DFT code (672 atoms): 37 s on one H200.", "r²SCAN relaxation of carriers that the clean core traps, in the dipole's cell, with a search for lower electronic states, in our DFT code, 11 runs (672 atoms): 645 to 8,561 s each on 16 vCPUs (AMD EPYC, Intel Xeon).", "r²SCAN relaxation of the host after the guest has left, in the dipole's cell, with a search for lower electronic states, in our DFT code, 3 runs (672 atoms): 529 to 1,340 s each on 16 vCPUs (AMD EPYC, Intel Xeon).", "HSE06 single point of carriers that the clean core traps, in the dipole's cell, with a search for lower electronic states, in our DFT code, 4 runs (672 atoms): 1,423 to 1,816 s each on 32 vCPUs (AMD EPYC 9755, Intel Xeon).", "dielectric-dependent r²SCAN hybrid single point of the defect in the dipole's cell, with a search for lower electronic states, in our DFT code (673 atoms): 52 s on one H100.", "dielectric-dependent r²SCAN hybrid single point of the host alone in the dipole's cell, with a search for lower electronic states, in our DFT code (672 atoms): 53 s on one H200.", "r²SCAN relaxation of the host alone in the perfect supercell, with a search for lower electronic states, in our DFT code (672 atoms): 371 s on 16 vCPUs (AMD EPYC).", "r²SCAN relaxation of the defect in the perfect supercell, with a search for lower electronic states, in our DFT code, 11 runs (673 atoms): 22 to 55 s each on one H100.", "HSE06 single point of the defect in the perfect supercell, with a search for lower electronic states, in our DFT code, 2 runs (673 atoms): 40 s each on one H100.", "HSE06 single point of the host alone in the perfect supercell, with a search for lower electronic states, in our DFT code (672 atoms): 45 s on one H200.", "dielectric-dependent r²SCAN hybrid single point of the defect in the perfect supercell, with a search for lower electronic states, in our DFT code (673 atoms): 53 s on one H100.", "dielectric-dependent r²SCAN hybrid single point of the host alone in the perfect supercell, with a search for lower electronic states, in our DFT code (672 atoms): 54 s on one H200."]}